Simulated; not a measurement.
{"capacitor": "A film of tetragonal (P4mm) BaTiO₃ (001), 17 cation planes thick, ending in TiO₂, at the polar bulk's lattice, between SrO-ended SrMoO₃(001) electrodes", "model": "It's a periodic stack at 0 K, which starts as one domain with abrupt, coherent interfaces, though the search may move their outermost anions. One slab of the electrode joins the film's top to the next image's bottom, which shorts the capacitor. The cell's area is 15.7 Å², each plane has 1 of the film's cations, and the electrodes are strained onto it. All but three planes at each face of the film move sideways as one, so in its middle the octahedra can't tilt, nor the film polarise in its plane. Each electrode is centred on the fourfold axis of a simple perovskite's cell, and the stack is held to whatever symmetry it has.", "method": "Plane-wave PAW DFT in VASP 6.6.1 at 520 eV, with 6 irreducible k-points, Gaussian smearing of 0.15 eV and no spin. For each face the learned potential PET-MAD proposed structures, from the registries that keep a simple perovskite's fourfold axis, at one orientation of the electrode. The whole stack's atoms and its third cell vector were then relaxed in r²SCAN+rVV10, with PET-MAD proposing the steps. Every other method is a single point on that structure. A barrier is the distance from the Fermi level to the film's band edge, extrapolated to its outermost cations along the straight line of the electrostatic potential at its middle's atoms, whose slope is the field. In a polar (001) fluorite that line is fitted with a tail from each face, which falls to 31% a plane, so its field is the one that the middle would have without the faces' distortions. r²SCAN+rVV10's edges are those of a crystal that repeats the film's middle, on a Γ-centred mesh and without spin–orbit coupling. Each other method's edges are those, moved by its difference from r²SCAN+rVV10 in the bulk. r²SCAN+rVV10, PBEsol, LDA and RPBE, whose gaps are too small, are each self-consistent in the whole stack, as is TASK, whose gap is wider. The values with HSE06's edges keep r²SCAN+rVV10's potential and Fermi level in the stack. Here HSE06 is also self-consistent in the whole stack, electrode included, on a coarser mesh of 3 irreducible k-points, of 4×4, with its exact exchange on 2×2. Its difference from r²SCAN+rVV10 on that mesh is added to r²SCAN+rVV10's values on the usual one. A hybrid isn't reliable in metals, so neither HSE06 value is a reference for the other. As a second code, Quantum ESPRESSO 7.5 repeats PBEsol on the same structure and k-points, with PseudoDojo's norm-conserving pseudopotentials at 84 Ry.", "known_errors": "These ideal interfaces miss our marks against measured ones, which are rough, oxidised and full of defects. Our 52 barriers with HSE06's edges are a mean of 0.6 eV (28%) off, counting three that we couldn't calculate as wholly wrong, and their changes between electrodes 0.47 eV (94%), with 71% of signs right. In GaN the Fermi level always came out too near the valence band, by up to 1.2 eV. In our own tests, HSE06 in the whole stack differed from its edges alone by a mean of 0.15 eV, and by up to 0.7 (25%). An electrode twice as thick moved two stacks' barriers by up to 0.07 eV (3%), and Quantum ESPRESSO matched VASP's PBEsol barriers to a mean of 0.01 eV (under 1%). Faces of nearly the same energy can have very different barriers, and the search can miss a lower one. Between HfO₂, Hf₀.₅Zr₀.₅O₂ and ZrO₂ on one electrode, beyond the usual shift between those films, 30% of the barriers differed by over 0.25 eV (14% of their mean), and the worst by 2.5 eV, which can reverse the change on switching. So such a difference may come from the face that was found, and not from the film or electrode.", "numerical_checks": "The relaxation took 7 DFT points, and left a largest force of 0.045 eV/Å. A single point with spin ended with moments of up to 1.14 µB, on Mo, and an energy 0.055 eV a cell lower. A finer k-mesh moves PBEsol's barriers by up to 0.060 eV (3.3% of its gap), and the voltage across the film from -0.426 to -0.404 V (by 5%). Spin moves r²SCAN+rVV10's barriers by up to 0.027 eV (1.2% of its gap), and the voltage across the film from -0.473 to -0.422 V (by 11%).", "doubts": ["Some of these results are doubtful; see the notes after them."], "the_film's_bulk": {"lattice": "stress-free", "atoms_in_its_cell": 5, "that_cell's_r²SCAN+rVV10_edges_A": [3.965, 3.965, 4.061], "angles_deg": [90.0, 90.0, 90.0], "gaps_eV": {"r²SCAN+rVV10": 2.23, "PBEsol": 1.83, "LDA": 1.78, "RPBE": 1.91, "TASK": 2.62, "HSE06": 3.33}, "the_polar_phase's_r²SCAN+rVV10_polarisation_across_the_film_uC_per_cm2": 34.4, "its_PBEsol_optical_permittivity": 5.65}, "the_electrodes": {"crystal": "cubic perovskite SrMoO₃", "face": "SrO-ended SrMoO₃(001)", "r²SCAN+rVV10_bulk_a_b_c_A": [3.982, 3.982, 3.982], "principal_strains_to_fit_the_film_percent": [-0.4, -0.4], "atomic_planes": 7, "atoms_in_its_first_plane": {"Sr": 1, "O": 1}}, "outcome_polarised_upwards": "It stays polar, with 74% of the bulk's polarisation across its middle.", "upward_field_in_the_film_MV_per_cm": {"HSE06 in the whole stack": -2.7}, "barriers_on_the_coarser_mesh_eV": {"r²SCAN+rVV10": {"for_electrons": [0.1, -0.45]}, "HSE06": {"for_electrons": [0.36, -0.61]}}, "notes_on_the_results": {"doubts": ["In this stack, in r²SCAN+rVV10 a band edge at a face is past the Fermi level, so carriers have spilled into the film and fill its middle. ", "The whole stack's exact exchange is on a halved mesh. "]}, "run_times": ["search for an interface's structure with the learned potential PET-MAD, 2 runs (35 atoms): 34 to 50 s each on 8 vCPUs (Intel Xeon).", "first relaxation of a capacitor with the learned potential PET-MAD (60 atoms): 15 s on 8 vCPUs (Intel Xeon).", "PBEsol single points of a capacitor, and of a crystal that repeats its film's middle, in Quantum ESPRESSO (60 atoms): 852 s on 32 vCPUs (AMD EPYC)."]}